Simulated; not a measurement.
{"formula": "CsNpF5", "space_group": "C2/c", "property": "magnetic ground state among collinear orders", "method": {"name": "r²SCAN+U (U = 1 eV on Np)", "program": "dft", "known_error": "Our tests don't give its error for the magnetic order of a compound of Np or Pu, and it can choose the wrong order, or give one to a crystal that really has none."}, "notes": ["The moments are spins alone, and a site's is that within a sphere whose radius is about 0.4 of its atom's shortest bond.", "The values with spin–orbit coupling rest on a further run, with no atom moved and the spins started along c. All the others leave it out. A small change in an actinide's spin doesn't show that the coupling matters little.", "The moments on neptunium are the spins alone, without the orbital moment, which opposes the spin and is usually as large or larger. The real moments on neptunium, and their order, may be quite different, or they may vanish.", "With spin–orbit coupling a gap in r²SCAN+U is usually too narrow, so it needn't be nearer the real one than the gap without."], "caution": "Some of these results are doubtful; see the notes after them.", "structure": {"cell": {"a": 11.09, "b": 8.295, "c": 9.112, "beta": 114.23}, "sites": [["Cs", "4e", 0, 0.4845, 0.25], ["Np", "4a", 0, 0, 0], ["F", "4e", 0, 0.0245, 0.25], ["F", "8f", 0.0018, 0.2582, 0.9858], ["F", "8f", 0.2089, 0.0028, 0.6044]], "relaxed_in": "r²SCAN+U (U = 1 eV on Np)", "starting_structure": "a calculated one from the Alexandria database"}, "values": {"magnetic_order": "antiferromagnetic", "kind_of_order_is_decided_in_this_method": true, "net_moment_μB_per_formula_unit": 0.0, "site_moments_μB": {"Np": [2.53, -2.53]}, "with_spin_orbit": {"sizes_of_spin_moments_μB": {"Np": 2.41}}, "without_it_on_the_same_k_points": {"sizes_of_spin_moments_μB": {"Np": 2.53}}, "list_of_orders": [{"order": "the ground state's order (spins opposed in all of the Np–Np pairs at 4.56 Å and half at 6.93 Å)", "energy_meV_per_magnetic_atom": -1.1}, {"order": "spins opposed in half of the Np–Np pairs at 4.56 Å and 1/4 at 6.93 Å", "energy_meV_per_magnetic_atom": -0.6}, {"order": "spins opposed in half of the Np–Np pairs at 4.56 Å and 3/4 at 6.93 Å", "energy_meV_per_magnetic_atom": -0.6}, {"order": "parallel spins", "energy_meV_per_magnetic_atom": 0}]}, "ground_state": {"method": "r²SCAN+U", "program": "dft", "energy_above_hull_meV_per_atom": 71}, "notes_on_the_results": {"notes": ["By their coarse meshes of k-points, the list's energies can be several meV off.", "The crystal lies 71 meV per atom above another structure of this formula, one built by analogy with a form of CsThF₅, in space group C2/c too but with its atoms arranged differently.", "Spins are opposed in all of the Np–Np pairs at 4.56 Å. The spins form alternating (001) layers, 4.2 Å apart. The pairs that F bridges at over 140° are Np–F–Np at 4.56 Å (170°), all opposed.", "This is the lowest state found from seven collinear starts. The list's distances and energies, per Np, are from rougher runs with fewer k-points, on the structure relaxed from parallel spins. With the full k-points, and relaxed only where that promised a gain, this state lies 1.2 meV per Np below parallel spins. Relaxing this order promised next to no gain, so its structure is the one to which the parallel start relaxed. The list leaves out further states, from +0.1 up.", "The electrons with a U may settle in several states, and this is the lowest that a search found in this cell."]}}